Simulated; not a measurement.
{"formula": "Sr2MgPd3Ga4", "space_group": "P-4m2", "property": "orbital make-up of the electronic states", "method": {"name": "r²SCAN, with Löwdin's projections of the states", "program": "our DFT code", "known_error": "In our tests on 61 crystals, our DFT code and VASP agreed within 0.05 eV on a centre and 1 point on a share nine times in ten, but another choice of orbitals often changes a share by 10 to 60% of itself, and typically moves a centre by 0.1 eV, or by 0.3 for an early metal's d and 0.7 for a metal's p."}, "notes": ["Our DFT code projects the states on free atoms' orbitals, made orthogonal by Löwdin's method, and our own script averages over energy, so counts and shares are approximate.", "A shell's centre is the mean energy of the middle 80% of its filled states, over all its element's atoms, and its marks are the means around their 10% and 90% points. Its count includes its share of the bonds, so a formally empty shell has one too.", "Energies are from the Fermi level, and states are counted down to −12 eV, or −17 for Ga 4s and Ga 4p. A shell may have gaps between its marks, so its centre is a mean and needn't be a level. Weight in a distant band can pull a mark far out, and the centre too.", "Densities of states are of both spins, and are converged to about 5%, except beside narrow peaks and in dips. Those at the Fermi level are averaged over about 0.1 eV, so beside a steep edge they take in its tail.", "The rest of the states lies in shells that aren't named, such as most elements' outer s, or in no orbital, as between the atoms. Most metals' empty p shells aren't projected on, so their neighbours' counts and shares take in part of that weight.", "The empty d shell of Sr is projected on for the shares, and not for the counts.", "The d shell of Sr is wide enough to take in part of the neighbours' states, so its weight at the Fermi level can be too high."], "values": {"filled_shells": {"Pd 4d": {"electrons_per_atom": 9.4, "centre_eV": -3.28, "lower_mark_eV": -4.5, "upper_mark_eV": -2.1}, "Ga 4s": {"electrons_per_atom": 1.4, "centre_eV": -6.26, "lower_mark_eV": -8.1, "upper_mark_eV": -1.5}, "Ga 4p": {"electrons_per_atom": 2.4, "centre_eV": -2.33, "lower_mark_eV": -5.3, "upper_mark_eV": -0.3}}, "states_at_the_fermi_level_per_eV_per_atom": 0.57, "mean_states_per_eV_per_atom_in_ranges_from_the_fermi_level": {"−1.5 to 0 eV": 0.46, "−0.3 to 0 eV": 0.55, "0 to 0.3 eV": 0.57, "0 to 1.5 eV": 0.43}, "shares_at_the_fermi_level_percent": {"Ga 4p": 54, "Sr 4d": 21, "Pd 4d": 14, "Ga 4s": 4, "the rest": 8}, "states_at_the_fermi_level_per_eV_per_atom_of_its_element": {"Sr 4d": 0.6, "Pd 4d": 0.26, "Ga 4s": 0.059, "Ga 4p": 0.77}}, "structure": {"cell": {"a": 4.372, "c": 10.835}, "sites": [["Sr", "2g", 0, 0.5, 0.2584], ["Mg", "1a", 0, 0, 0], ["Pd", "1b", 0.5, 0.5, 0], ["Pd", "2g", 0, 0.5, 0.6233], ["Ga", "1c", 0.5, 0.5, 0.5], ["Ga", "1d", 0, 0, 0.5], ["Ga", "2g", 0, 0.5, 0.8591]], "relaxed_in": "r²SCAN", "starting_structure": "a calculated one from the Alexandria database"}, "ground_state": {"method": "r²SCAN", "program": "our DFT code", "energy_above_hull_meV_per_atom": 82, "magnetic_order": "none"}, "notes_on_the_results": {"notes": ["Within 1.5 eV of the Fermi level the density of states, per eV and atom and averaged over about 0.1 eV, is highest (0.58) at −0.05 eV. Within 1.5 eV of the Fermi level it is lowest (0.31) at +1.45 eV."]}, "run_times": {"this_property": ["Our DFT code, r²SCAN single point with density of states, 2 runs (10 atoms, 256 k-points, 1,350-point k-mesh for the density of states): 32 s each on 16 vCPUs (AMD EPYC).", "Of these, the runs added for the analysis of the shells (methods run: r²SCAN) used 8.5 vCPU-minutes.", "Of these, the runs added for the analysis of the Fermi level (methods run: r²SCAN) used 8.5 vCPU-minutes.", "A calculation may also rest on runs that weren't added for it."]}}